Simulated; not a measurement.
{"formula": "BaSnAs", "space_group": "P4/nmm", "property": "optical response and colour of a metal", "method": {"name": "r²SCAN+rVV10", "program": "dft", "known_error": "In our tests on 21 metals, its reflectance near 633 nm missed the measured one by 4 percentage points in the median, but by 19 to 28 in copper, TiN and AuAl₂, and in an earlier test by 38 in VN."}, "notes": ["The spectrum is that of independent particles, without local fields or spin–orbit coupling. The free electrons' damping isn't calculated, but taken as 0.1 eV. The transitions between bands are smeared by 0.1 eV, and their lifetimes, which would smooth peaks and dips, are left out.", "A reflectance is a flat surface's at normal incidence, and the colour is that of its mirror reflection in daylight. They and ε are means over polarisations. The film is free-standing and has that mean ε, and the sunlight is AM1.5G. The sphere is far smaller than the wavelength, and a value for a range is a mean over photon energy.", "The lowest plasmon is taken as the first energy at which ε₁ rises through zero with an ε₂ under 2, or under 5 if that zero is sharp. The strongest peak of energy loss can lie far higher."], "values": {"unscreened_plasma_energy_of_free_electrons_eV": 3.71, "least_unscreened_plasma_energy_over_polarisations_eV": 2.03, "polarisation_of_plasmon_and_onset": "across c", "lowest_plasmon_eV": 1.1, "interband_onset_eV": null, "width_of_clear_window_above_plasmon_eV": 0.0, "reflectance_percent": {"450 nm": 29, "550 nm": 33, "633 nm": 43, "650 nm": 43}, "permittivity_at_633_nm": {"ε1": 2.6, "ε2": 9.9}, "interband_ε2": {"0.5 eV": 1.5, "0.75 eV": 2.1, "1 eV": 2.3, "1.25 eV": 7.5, "1.5 eV": 10, "2 eV": 9.3, "3 eV": 7.1, "5 eV": 7.9}, "colour_CIELAB": {"L*": 65, "a*": 9, "b*": 9, "C*": 13}, "sunlight_absorbed_by_an_opaque_piece_percent": 58, "daylight_through_a_10_nm_film_percent": 48, "width_of_hyperbolic_range_eV": 0.52, "absorption_of_a_small_sphere_in_water_um2_per_um3": {"400 to 700 nm": 21, "700 to 1350 nm": 11}, "mean_interband_ε2_from_800_to_2500_nm": 4.9}, "structure": {"origin_choice": 2, "cell": {"a": 4.664, "c": 9.302}, "sites": [["Ba", "2c", 0.25, 0.25, 0.1786], ["Sn", "2c", 0.25, 0.25, 0.5537], ["As", "2c", 0.25, 0.25, 0.8265]], "relaxed_in": "r²SCAN+rVV10", "starting_structure": "a calculated one, made by putting other elements into a structure from the Materials Project or the Crystallography Open Database and relaxing it with the learned potential PET-OMat"}, "ground_state": {"method": "r²SCAN+rVV10", "program": "dft", "energy_above_hull_meV_per_atom": 47, "magnetic_order": "none"}, "notes_on_the_results": {"notes": ["The free electrons' plasma energy is 3.71 eV (4.3 across c and 2.0 along c). The plasmon is given for light polarised across c, where the crystal conducts best. With the transitions between bands, the lowest plasmon lies at 1.10 eV, where that polarisation's ε₁ rises through zero and ε₂, with the free electrons' part, is 3.9. With such a loss a zero counts only if its width is under a fifth of its energy, and this one's width is 0.17 eV, which depends on the assumed damping. By axis, the lowest plasmons are: 1.10 eV across c and none under 8 eV (a zero at 0.45 eV is too damped) along c.", "Up to 8 eV, the mean ε₂ of the transitions between bands has local peaks of 11 at 1.8 eV and 9.2 at 4.3 eV. For light polarised across c, the ε₂ of the transitions between bands is already over 1 at 0.3 eV, the lowest energy that is looked at, so no onset is given. But it falls under 1 higher up. Counting only energies below 5 eV, it stays there longest from 0.52 eV, and that stretch ends at 1.02 eV. It is over 1 at the plasmon, so no clear window, in which it would stay under 1, opens there.", "At 633 nm, by axis, ε is −1.7 + 8.0i across c and 11 + 14i along c.", "Between 0.5 and 5 eV, a small sphere of it in water absorbs with its most prominent peak at 1.03 eV, where its cross-section for each volume is 28 μm² per μm³ and ε is −3.5 + 2.7i for the polarisation that absorbs most. By 5 eV that cross-section has risen further, to 44. The sphere's plasmon needs ε₁ near −3.5 and a small ε₂.", "From 0.52 eV to 1.04 eV the crystal is hyperbolic: ε₁ is negative for one polarisation and positive for another, and in both larger in size than ε₂. The loss matters least at 0.98 eV, where ε is −6.3 + 2.6i across c and 13 + 5.8i along c. Its lower end is set by the positive ε₁, and just beyond it ε is 5.0 + 5.4i along c. Its upper end is set by the negative ε₁, and just beyond it ε is −2.4 + 3.0i across c."]}, "run_times": {"this_property": ["r²SCAN+rVV10 single point with independent-particle optics (6 atoms, 294 k-points, 147-point k-mesh for the optics, 105 bands, k·p interpolation between the k-points): 48 s on 4 vCPUs (AMD EPYC)."]}}